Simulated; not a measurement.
{"formula": "SrZnO2", "space_group": "Pnma", "property": "lattice thermal conductivity", "of": {"temperature_K": 300}, "method": {"name": "the phonons' Boltzmann equation with three-phonon, four-phonon and isotope scattering, and wave-like tunnelling between branches, on forces from r²SCAN", "program": "The DFT code, phono3py 4.13 and FourPhonon 1.3, with our own scripts for the force constants", "known_error": "In our test of r²SCAN near 300 K on 44 crystals that are bonded in three dimensions, it lay typically 13% above single crystals' measured values and 50% above polycrystals', and one in ten was off by a factor of 2."}, "notes": ["The conductivity is a mean over directions, for the perfect lattice as it is at 0 K, whether or not that survives to this temperature.", "The force constants were fitted to the forces in 86 randomly displaced supercells, with Born charges found by perturbation theory with r²SCAN.", "The strongest bonds set the cubic forces' share, which says little of a loosely held atom.", "The carriers' medians are weighted by the heat that each mode carries, and that of the free path needn't be the product of the other two. These medians follow whichever modes still carry the heat, so more scattering can raise them.", "Branches are counted from the lowest at each wavevector.", "The phonons' mesh has 455 wavevectors, and a listed mode's share of the heat is that of all its equivalent wavevectors together. The modes nearest Γ also stand for the longer waves that the mesh misses, so their shares, and those of the lowest frequencies, depend on the mesh.", "Tunnelling between branches is in the conductivity, and is left out of the shares of the heat and of the medians. Tunnelling isn't calculated again for any figure in grains, with one isotope or without four-phonon scattering.", "The grains' walls are taken to scatter every phonon.", "Wavevectors q are in the reciprocal axes of the conventional cell.", "The remaining notes are on the crystal's structure and ground state.", "The gap in r²SCAN is typically 20 to 30% too narrow, by our tests."], "caution": "The crystal's structure or ground state is in some doubt; see the notes after the results.", "structure": {"cell": {"a": 5.818, "b": 3.337, "c": 11.331}, "sites": [["Sr", "4c", 0.1924, 0.25, 0.1311], ["Zn", "4c", 0.2935, 0.25, 0.8689], ["O", "4c", 0.049, 0.25, 0.7418], ["O", "4c", 0.2619, 0.25, 0.4585]], "relaxed_in": "r²SCAN", "starting_structure": "a measured one from the Crystallography Open Database"}, "values": {"conductivity_W_per_m_K": 5.2, "conductivity_by_axis_W_per_m_K": {"a": 5.3, "b": 6.5, "c": 3.9}, "isotopically_pure_conductivity_W_per_m_K": 5.3, "conductivity_in_100_nm_grains_W_per_m_K": 3.9, "lattice_thermal_diffusivity_mm2_per_s": 2.0, "isochoric_heat_capacity_MJ_per_m3_K": 2.56, "heat_carriers": {"median_free_path_nm": 25, "median_speed_km_per_s": 2.8, "median_lifetime_ps": 7.3, "percent_of_heat_capacity_that_carries_half_the_heat": 1.2}, "frequency_below_which_heat_is_carried_cm-1": {"50%": 67, "90%": 186}, "percent_of_heat_by_frequency_cm-1": {"0 to 50": 34, "50 to 100": 35, "100 to 150": 11, "150 to 200": 11, "200 to 250": 3, "250 to 300": 2, "over 300": 4}, "percent_of_heat_by_branch": {"1": 19, "2": 23, "3": 14, "4": 10, "5": 5, "6": 1, "7 to 48": 28}, "modes_that_carry_the_most_heat": [{"branch": 2, "at": "q = (1/7, 0, 1/5)", "equivalent_wavevectors": 4, "frequency_cm-1": 33, "speed_km_per_s": 3.3, "lifetime_ps": 52, "percent_of_heat": 3.3}, {"branch": 3, "at": "q = (1/7, 0, 0)", "equivalent_wavevectors": 2, "frequency_cm-1": 44, "speed_km_per_s": 4.9, "lifetime_ps": 35, "percent_of_heat": 3.1}, {"branch": 2, "at": "q = (1/7, 1/13, 0)", "equivalent_wavevectors": 4, "frequency_cm-1": 38, "speed_km_per_s": 3.2, "lifetime_ps": 50, "percent_of_heat": 2.9}, {"branch": 1, "at": "q = (1/7, 1/13, 1/5)", "equivalent_wavevectors": 8, "frequency_cm-1": 40, "speed_km_per_s": 3.1, "lifetime_ps": 27, "percent_of_heat": 2.7}, {"branch": 2, "at": "q = (1/7, 1/13, 1/5)", "equivalent_wavevectors": 8, "frequency_cm-1": 42, "speed_km_per_s": 3.2, "lifetime_ps": 26, "percent_of_heat": 2.6}, {"branch": 2, "at": "q = (0, 1/13, 1/5)", "equivalent_wavevectors": 4, "frequency_cm-1": 34, "speed_km_per_s": 3.2, "lifetime_ps": 43, "percent_of_heat": 2.4}, {"branch": 3, "at": "q = (1/7, 0, 1/5)", "equivalent_wavevectors": 4, "frequency_cm-1": 50, "speed_km_per_s": 4.6, "lifetime_ps": 15, "percent_of_heat": 1.8}, {"branch": 2, "at": "q = (1/7, 0, 0)", "equivalent_wavevectors": 2, "frequency_cm-1": 25, "speed_km_per_s": 3.0, "lifetime_ps": 51, "percent_of_heat": 1.6}], "heat_capacity_weighted_anharmonic_linewidth_percent_of_frequency": 2.7, "cubic_forces_at_classical_thermal_displacements_percent_of_harmonic": 21, "four_phonon_percent_of_heat_carrying_phonons_scattering": 6, "tunnelling_percent_of_conductivity": 6}, "ground_state": {"method": "r²SCAN", "program": "dft", "energy_above_hull_meV_per_atom": 0, "magnetic_order": "none"}, "notes_on_the_results": {"notes": ["The conductivity would be 6% higher without four-phonon scattering, and 1% lower in the relaxation-time approximation.", "Our own correction for the longest sound waves, which phono3py's mesh samples poorly, gives 12% of the conductivity.", "A separate calculation of its harmonic spectrum, by frozen waves, found no imaginary mode at its own wavevectors.", "The remaining notes are on the crystal's structure and ground state.", "Learned potentials relaxed some other structures of this formula and put them higher, and DFT didn't calculate them, so one may still be lower."]}, "run_times": {"this_property": ["Drawing of randomly displaced supercells: 2 s on 4 vCPUs (AMD EPYC).", "r²SCAN single point, 44 runs: from 15 s (48 atoms, 4 k-points) to 76 s (64 atoms, 4 k-points) on 4 vCPUs (AMD EPYC), summing to 32 min.", "r²SCAN single point, 46 runs: from 9 s (48 atoms, 12 k-points) to 52 s (64 atoms, 2×2×2 k-mesh) on 16 vCPUs, summing to 14 min.", "r²SCAN DFPT permittivity and Born charges with their ground state (16 atoms, 64 k-points, 288-point k-mesh for the field's response in a reduced basis): 4.2 min on 16 vCPUs (AMD EPYC).", "phono3py and FourPhonon, phonon Boltzmann transport with three-phonon scattering and randomly sampled four-phonon processes, after a fit of force constants to given forces (16 atoms, 455 three-phonon q-points): 3.5 min on 16 vCPUs (Intel Xeon).", "Together these used 8.0 vCPU-hours."]}}